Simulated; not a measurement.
{"formula": "Ca2Cu3Ge5", "space_group": "Ibam", "property": "relaxed structure and formation energy", "method": {"name": "r²SCAN", "program": "dft", "known_error": "On alloys and other crystals with few anions or none in our tests, it missed measured formation enthalpies by 0.05 eV per atom and volumes by 1.5% on average. Its competing phases and elements may have used any of our builds. Put on one zero, their energies agreed within 0.13 meV per atom in nine of ten, but about one magnetic run in fifty ended in another state."}, "notes": ["A learned potential took the relaxation's first steps, and DFT finished it. No distortion of lower symmetry was looked for, except any that an order of spins or orbitals brings, so the crystal may be unstable against one.", "The hull is built from a list of measured and predicted phases of these elements, in the same method. Most of those were relaxed by a learned potential and then loosely by DFT, which in a few left the potential's cell as it was.", "In our tests the cohesive energies of 22 transition metals missed by 0.4 eV per atom on average, and a compound carries its elements' errors in proportion.", "The states at the Fermi level are averaged over about 0.1 eV.", "A label such as Cu1 counts that element's sites, in the structure's order.", "The formation energy is relative to fcc Ca, fcc Cu and diamond Ge.", "Our list of phases has no other structure of this formula, so none was compared."], "values": {"formation_energy_eV_per_atom": -0.339, "energy_above_hull_meV_per_atom": 56, "cohesive_energy_eV_per_atom": 3.86, "band_gap_eV": 0.0, "states_at_fermi_level_per_eV_per_atom": 0.23, "unenhanced_sommerfeld_coefficient_mJ_per_K2_per_mol_of_atoms": 0.54, "density_g_per_cm3": 5.88, "volume_Å3_per_atom": 17.89, "magnetic_order": "none", "dimensions_of_bonding": 3, "is_polar": false, "nearest_neighbours_Å": {"Cu–Ge": 2.37, "Ca–Ge": 3.02}, "neighbours": {"Ca": "10 Ge at 3.02 to 3.34 Å and 6 Cu at 3.12 to 3.40 Å", "Cu1": "6 Ge (4 at 2.49 and 2 at 2.81 Å), 2 Cu at 2.95 Å and 4 Ca at 3.40 Å", "Cu2": "5 Ge (1 at 2.37, 2 at 2.47 and 2 at 2.51 Å) and 4 Ca (1 at 3.12, 2 at 3.18 and 1 at 3.25 Å)", "Ge1": "4 Cu at 2.51 Å, 4 Ge (2 at 2.95 and 2 at 3.02 Å) and 4 Ca at 3.27 Å [distorted cuboctahedron]", "Ge2": "3 Cu (2 at 2.47 and 1 at 2.81 Å), 5 Ge (2 at 2.59, 2 at 2.95 and 1 at 3.02 Å) and 4 Ca (2 at 3.31 and 2 at 3.34 Å) [distorted cuboctahedron]", "Ge3": "3 Cu (1 at 2.37 and 2 at 2.49 Å), 2 Ge at 2.59 Å and 4 Ca (1 at 3.02, 2 at 3.17 and 1 at 3.20 Å)"}, "lowest_mixture_of_other_formulas": [{"formula": "CaCu2Ge2", "space_group": "I4/mmm", "share_of_atoms": 0.667, "formation_energy_eV_per_atom": -0.414, "structure_is_from": "the Materials Project"}, {"formula": "Ca2CuGe3", "space_group": "Fmmm", "share_of_atoms": 0.2, "formation_energy_eV_per_atom": -0.593, "structure_is_from": "Alexandria"}, {"formula": "Ge", "share_of_atoms": 0.133}], "energy_above_that_mixture_meV_per_atom": 56}, "structure": {"cell": {"a": 10.417, "b": 11.665, "c": 5.89}, "sites": [["Ca", "8j", 0.2423, 0.3735, 0], ["Cu", "4a", 0, 0, 0.25], ["Cu", "8j", 0.1273, 0.6325, 0], ["Ge", "4b", 0.5, 0, 0.25], ["Ge", "8g", 0, 0.2409, 0.25], ["Ge", "8j", 0.1459, 0.1127, 0]], "relaxed_in": "r²SCAN", "before_relaxation": {"source": "a calculated one from the Alexandria database", "space_group": "Ibam", "cell": {"a": 10.452, "b": 11.826, "c": 6.001}, "sites": [["Ca", "8j", 0.2423, 0.373, 0], ["Cu", "4a", 0, 0, 0.25], ["Cu", "8j", 0.1265, 0.6319, 0], ["Ge", "4b", 0.5, 0, 0.25], ["Ge", "8g", 0, 0.2413, 0.25], ["Ge", "8j", 0.1457, 0.1112, 0]]}}, "notes_on_the_results": {"notes": ["The relaxed crystal is itself among the listed phases, one from Alexandria.", "No lower state came from starting with parallel spins.", "Its electrons could fill whole bands, but these overlap the next by at least 0.74 eV."]}, "run_times": {"relaxation_and_ground_state": ["The learned potential PET-MAD, first guess at the structure, which DFT may not use (20 atoms): 12 s on 4 vCPUs (Intel Xeon).", "r²SCAN single point, 5 runs (20 atoms): from 26 s (96 k-points, spin-polarised, light settings) to 63 s (288 k-points) on 4 vCPUs, summing to 3.0 min.", "r²SCAN relaxation (20 atoms, 144 k-points, 6 steps): 4 s on one H100 GPU.", "r²SCAN relaxation (20 atoms, 288 k-points, 4 steps): 30 s on 16 vCPUs (AMD EPYC).", "r²SCAN single point with band energies (20 atoms, 144 k-points, bands at 122 k-points): 2.2 min on 4 vCPUs (Intel Xeon 6975P-C).", "Together these used 30 vCPU-minutes and 4 s of an H100."]}}